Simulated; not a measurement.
{"material": "amorphous SiO₂/largely crystalline HfO₂ with an oxide layer of 75% Mg and 25% Ta", "family": "dipole layers between amorphous silica and largely crystalline hafnia", "design": {"dopant": "Mg", "codopant": "Ta", "share": 25}, "added_cations_1e14_per_cm2": {"Mg": 5.44, "Ta": 1.81}, "method": "Learned potentials made this structure. NEP89 quenched the two films, and PET-MAD relaxed them, and then, with every mass set to 25 u, melted the middle of the stack at 5000 K, held it at 3200 K for 4.5 ps, cooled it to 1400 K in 9 ps and then to 100 K, and relaxed it. r²SCAN at 500 eV (PAW, Γ point, dipole correction) then relaxed it for up to 12 steps, towards 0.12 eV/Å. Atoms tagged 0 stayed where the potentials put them, and those tagged 2 moved as one body. The undoped stacks' and crystalline oxides' values were calculated beforehand in the DFT code, with the same PAW files. A threshold shift is the vacuum step of a blank, which is the same stack with a layer of HfO₂, less this stack's.", "check_against_measurements": "This method missed its check: for six elements, differences between mean shifts were 0.32 V off, where 0.25 was allowed and predicting no change gives 0.44. That supports a large change's direction, and not its size. The other quantities are unchecked.", "limits": "There is no silicon channel, gate metal or fixed charge, and the layer was put at the interface by hand. The potentials have no explicit long-range electrostatics. PET-MAD's energies favour large dipoles more than r²SCAN's do, so it probably exaggerates differences between layers. The slab's free faces can set its gap. The melt's height is fixed by an assumed volume for each oxide, which the added thickness mostly repeats.", "note": "This is one small glass. Its step scatters from glass to glass by 0.6 to 1.2 V, depending on the layer, so only the mean of many is a prediction. A state's shares are as the DFT code divides it among the atoms, and another division would give other shares.", "zero_of_the_shifts": "The blank only adds HfO₂ to HfO₂, which should shift nothing, yet its vacuum step lies 0.26 ± 0.05 V from that of the stack with no layer, for an unknown cause. So the zero of these shifts is unsure by about that much, and those from the blank were mostly more negative than the measured ones.", "threshold_shift_of_all_cells_V": {"mean": -0.267, "standard_error": 0.081, "cells": 128, "mean_from_the_stack_with_no_layer": -0.003}, "r2SCAN": {"vacuum_step_hafnia_less_silica_eV": -1.239, "slab_gap_eV": 3.724, "highest_filled_state_shares": {"O": 0.95, "Si": 0.02, "Hf": 0.02, "Mg": 0.01, "Ta": 0.0}, "lowest_empty_state_shares": {"O": 0.4, "Si": 0.0, "Hf": 0.6, "Mg": 0.0, "Ta": 0.0}, "threshold_shift_V": 0.692, "largest_force_left_eV_per_angstrom": 0.115, "dopants": {"Mg": {"effective_coordination_number": 4.0, "oxygen_bond_angstrom": 2.028, "share_of_its_oxygens_on_Si": 0.65, "share_of_its_oxygens_on_Hf": 0.45}, "Ta": {"effective_coordination_number": 4.38, "oxygen_bond_angstrom": 1.906, "share_of_its_oxygens_on_Si": 0.22, "share_of_its_oxygens_on_Hf": 0.67}}, "Si_O_Si_bridges": 39, "oxygens_on_one_Si": 18, "O_O_bonds": 0}, "structure_from_the_learned_potentials": {"cell_angstrom": [10.5, 10.5, 29.0], "elements": "O O Si Si O O O O O Si O O O Si Si Si O O Si O Si O O Si O Si O Si O O O O O O O Si Si O Si O Si Si Si O O O Si Si O Si O O O O Si O O Si O O O O O O Si O O O O O Si O Hf O O O O Hf Hf Hf O O O O O Hf O Hf O Hf O O O O Hf Hf O O Hf O O O Hf Hf Hf O O O O Hf O O Hf O O Hf Hf O O O O O O O O Hf O Hf O O O O Hf O O O Hf Hf O Hf O O Hf O O O O O Mg Ta O O Mg O O O O Mg Mg O Mg Mg Ta", "tags": "0101110001010011111010110011101101100000001000010100000110111011010100112212122211112121211122221212111212221122211211221221111211121221222112121111111111111111111", "positions_angstrom": [[4.548, 9.423, 6.465], [9.801, 3.477, 9.558], [1.286, 8.733, 9.074], [0.643, 2.562, 9.963], [7.902, 7.654, 12.212], [10.126, 7.418, 14.251], [8.358, 1.677, 8.635], [8.595, 7.397, 7.928], [8.01, 4.345, 7.74], [4.637, 6.446, 10.429], [7.079, 8.586, 5.975], [0.151, 1.643, 11.172], [4.397, 6.359, 8.852], [4.321, 5.8, 7.355], [4.929, 9.458, 11.134], [5.624, 5.562, 15.849], [8.934, 8.714, 10.061], [8.089, 2.399, 15.437], [7.667, 6.177, 11.441], [0.946, 1.65, 8.617], [9.374, 7.336, 9.342], [2.76, 8.645, 8.386], [6.095, 1.544, 9.914], [5.716, 9.91, 14.06], [8.089, 6.135, 5.749], [7.242, 4.876, 6.396], [6.48, 9.334, 10.738], [4.433, 1.654, 9.91], [4.105, 0.095, 10.313], [6.336, 0.711, 5.493], [4.158, 7.982, 10.957], [4.111, 2.743, 11.016], [6.229, 2.314, 7.532], [6.333, 1.559, 17.705], [2.604, 3.84, 12.915], [0.662, 1.818, 7.006], [0.393, 9.435, 6.399], [3.767, 2.085, 8.467], [6.037, 2.273, 5.935], [2.039, 2.406, 6.43], [8.977, 3.139, 8.204], [6.831, 1.205, 8.533], [1.224, 7.856, 14.227], [0.237, 0.528, 6.1], [6.647, 10.227, 7.912], [4.456, 2.57, 5.794], [3.451, 2.866, 7.05], [7.994, 9.069, 11.323], [1.895, 8.942, 5.958], [2.998, 3.895, 11.422], [9.952, 2.892, 6.921], [6.951, 3.549, 5.423], [3.434, 4.455, 7.332], [9.718, 8.455, 5.806], [8.378, 7.651, 6.341], [8.248, 10.483, 16.188], [1.817, 3.604, 10.306], [3.227, 8.516, 6.812], [2.095, 6.8, 13.324], [3.659, 5.383, 11.097], [5.99, 5.953, 17.487], [3.613, 6.975, 6.485], [5.764, 0.935, 14.598], [6.189, 6.293, 10.757], [6.135, 9.835, 6.415], [8.778, 6.133, 10.243], [0.512, 7.299, 9.251], [6.758, 6.112, 14.814], [0.296, 9.447, 8.012], [5.799, 5.492, 6.789], [4.756, 9.397, 16.61], [1.446, 9.216, 13.373], [1.348, 0.199, 22.047], [5.182, 8.953, 21.568], [1.44, 1.975, 17.808], [10.479, 0.203, 23.52], [1.179, 7.174, 19.916], [9.185, 1.948, 23.147], [1.347, 7.199, 22.046], [9.185, 8.947, 23.15], [4.12, 2.716, 18.0], [1.292, 8.99, 18.068], [8.61, 9.134, 18.568], [9.282, 4.796, 14.893], [5.228, 7.202, 23.526], [7.67, 4.045, 14.262], [8.039, 0.198, 23.575], [4.976, 5.555, 19.322], [2.459, 1.949, 21.763], [10.241, 5.507, 19.494], [3.242, 5.23, 18.274], [3.993, 0.313, 16.588], [10.48, 7.202, 23.52], [8.039, 3.699, 23.574], [3.932, 8.948, 23.151], [6.596, 7.199, 22.052], [7.29, 9.529, 13.953], [10.432, 5.455, 21.563], [7.831, 6.936, 18.237], [7.707, 1.949, 21.764], [3.372, 2.938, 15.561], [3.888, 0.166, 19.397], [5.045, 2.141, 16.112], [1.347, 3.699, 22.046], [4.964, 8.959, 19.466], [8.039, 7.198, 23.577], [5.228, 0.201, 23.524], [7.708, 5.45, 21.763], [0.921, 0.179, 19.947], [5.213, 1.838, 19.407], [7.71, 8.948, 21.764], [5.228, 3.701, 23.526], [3.931, 5.448, 23.152], [8.964, 1.431, 18.682], [0.843, 3.768, 19.883], [3.932, 1.948, 23.153], [10.411, 8.826, 19.478], [8.698, 7.194, 16.495], [10.433, 8.953, 21.563], [5.181, 5.454, 21.569], [4.094, 5.801, 15.572], [10.479, 3.7, 23.518], [2.787, 3.7, 23.574], [4.825, 9.762, 12.713], [9.166, 7.186, 19.808], [0.204, 1.933, 19.369], [5.899, 3.758, 19.886], [6.597, 0.198, 22.052], [3.801, 7.278, 19.643], [6.466, 0.142, 19.899], [1.557, 7.507, 15.814], [2.787, 0.199, 23.575], [2.427, 3.664, 17.09], [10.432, 1.954, 21.561], [2.461, 8.949, 21.76], [6.343, 7.2, 19.796], [9.184, 5.449, 23.148], [6.596, 3.699, 22.052], [5.181, 1.954, 21.568], [2.316, 7.186, 18.04], [0.633, 5.994, 17.794], [2.786, 7.199, 23.573], [10.369, 6.083, 15.858], [2.46, 5.449, 21.762], [6.087, 9.323, 17.627], [8.671, 10.396, 11.904], [5.99, 3.932, 15.637], [10.027, 0.736, 14.002], [2.298, 8.139, 11.907], [8.288, 0.931, 14.318], [1.406, 9.29, 10.58], [8.601, 5.121, 18.5], [0.355, 10.497, 12.317], [5.074, 8.871, 15.134], [7.75, 4.953, 12.413], [7.835, 2.315, 12.963], [1.389, 4.687, 15.748], [2.454, 0.174, 17.979], [8.094, 7.634, 14.496], [3.848, 8.453, 17.524], [2.726, 5.135, 14.305], [8.691, 1.803, 11.332], [7.741, 0.212, 17.898]]}, "structure_after_r2SCAN": {"cell_angstrom": [10.5, 10.5, 29.0], "elements": "O O Si Si O O O O O Si O O O Si Si Si O O Si O Si O O Si O Si O Si O O O O O O O Si Si O Si O Si Si Si O O O Si Si O Si O O O O Si O O Si O O O O O O Si O O O O O Si O Hf O O O O Hf Hf Hf O O O O O Hf O Hf O Hf O O O O Hf Hf O O Hf O O O Hf Hf Hf O O O O Hf O O Hf O O Hf Hf O O O O O O O O Hf O Hf O O O O Hf O O O Hf Hf O Hf O O Hf O O O O O Mg Ta O O Mg O O O O Mg Mg O Mg Mg Ta", "tags": "0101110001010011111010110011101101100000001000010100000110111011010100112212122211112121211122221212111212221122211211221221111211121221222112121111111111111111111", "positions_angstrom": [[4.548, 9.423, 6.465], [9.798, 3.495, 9.547], [1.286, 8.733, 9.074], [0.616, 2.559, 9.959], [7.827, 7.67, 12.212], [9.872, 7.584, 14.235], [8.358, 1.677, 8.635], [8.595, 7.397, 7.928], [8.01, 4.345, 7.74], [4.606, 6.443, 10.428], [7.079, 8.586, 5.975], [0.09, 1.677, 11.186], [4.397, 6.359, 8.852], [4.321, 5.8, 7.355], [4.861, 9.456, 11.096], [5.29, 5.62, 15.757], [8.89, 8.711, 10.063], [7.935, 2.547, 15.417], [7.625, 6.194, 11.419], [0.946, 1.65, 8.617], [9.37, 7.343, 9.347], [2.76, 8.645, 8.386], [6.081, 1.555, 9.908], [5.483, 10.039, 14.027], [8.089, 6.135, 5.749], [7.242, 4.876, 6.396], [6.421, 9.343, 10.749], [4.419, 1.644, 9.899], [4.081, 0.074, 10.218], [6.336, 0.711, 5.493], [4.109, 7.965, 10.968], [4.072, 2.695, 11.041], [6.229, 2.314, 7.532], [5.874, 1.723, 17.633], [2.486, 3.835, 12.862], [0.662, 1.818, 7.006], [0.393, 9.435, 6.399], [3.767, 2.085, 8.467], [6.037, 2.273, 5.935], [2.039, 2.406, 6.43], [8.977, 3.139, 8.204], [6.831, 1.205, 8.533], [0.992, 7.933, 14.218], [0.237, 0.528, 6.1], [6.647, 10.227, 7.912], [4.456, 2.57, 5.794], [3.451, 2.866, 7.05], [7.94, 9.079, 11.311], [1.895, 8.942, 5.958], [2.966, 3.874, 11.395], [9.952, 2.892, 6.921], [6.951, 3.549, 5.423], [3.434, 4.455, 7.332], [9.718, 8.455, 5.806], [8.378, 7.651, 6.341], [7.868, 10.629, 16.195], [1.813, 3.586, 10.258], [3.227, 8.516, 6.812], [1.813, 6.846, 13.309], [3.67, 5.344, 11.094], [5.592, 6.059, 17.395], [3.613, 6.975, 6.485], [5.462, 1.059, 14.577], [6.168, 6.329, 10.71], [6.135, 9.835, 6.415], [8.773, 6.143, 10.261], [0.512, 7.299, 9.251], [6.44, 6.168, 14.734], [0.296, 9.447, 8.012], [5.799, 5.492, 6.789], [4.352, 9.516, 16.53], [1.317, 9.298, 13.41], [0.815, 0.369, 21.985], [4.65, 9.124, 21.506], [0.966, 2.124, 17.744], [9.946, 0.373, 23.458], [0.697, 7.339, 19.858], [8.652, 2.119, 23.086], [0.814, 7.37, 21.984], [8.652, 9.118, 23.088], [3.65, 2.835, 17.918], [0.862, 9.149, 18.008], [8.16, 9.322, 18.553], [8.928, 4.984, 14.843], [4.695, 7.372, 23.464], [7.38, 4.115, 14.223], [7.507, 0.369, 23.514], [4.526, 5.723, 19.242], [1.927, 2.119, 21.702], [9.779, 5.659, 19.428], [2.826, 5.38, 18.185], [3.56, 0.418, 16.471], [9.947, 7.372, 23.459], [7.506, 3.87, 23.513], [3.399, 9.118, 23.089], [6.063, 7.37, 21.99], [7.051, 9.645, 13.922], [9.899, 5.625, 21.501], [7.39, 7.074, 18.152], [7.175, 2.12, 21.702], [2.936, 3.079, 15.5], [3.422, 0.321, 19.285], [4.596, 2.253, 16.028], [0.814, 3.87, 21.985], [4.494, 9.112, 19.394], [7.506, 7.369, 23.515], [4.695, 0.371, 23.463], [7.176, 5.62, 21.701], [0.422, 0.342, 19.886], [4.743, 1.996, 19.333], [7.177, 9.119, 21.702], [4.695, 3.871, 23.464], [3.399, 5.619, 23.09], [8.472, 1.638, 18.654], [0.376, 3.92, 19.83], [3.4, 2.118, 23.091], [9.958, 8.987, 19.414], [8.33, 7.343, 16.448], [9.9, 9.124, 21.502], [4.649, 5.624, 21.507], [3.776, 5.866, 15.44], [9.946, 3.871, 23.457], [2.254, 3.87, 23.513], [4.649, 9.84, 12.647], [8.707, 7.336, 19.704], [-0.27, 2.092, 19.306], [5.401, 3.923, 19.824], [6.064, 0.368, 21.991], [3.328, 7.442, 19.587], [5.983, 0.313, 19.839], [1.284, 7.598, 15.816], [2.255, 0.369, 23.513], [1.986, 3.797, 17.036], [9.899, 2.124, 21.5], [1.928, 9.12, 21.698], [5.871, 7.364, 19.706], [8.651, 5.619, 23.087], [6.063, 3.87, 21.99], [4.648, 2.125, 21.506], [1.882, 7.345, 17.981], [0.236, 6.09, 17.751], [2.254, 7.369, 23.512], [10.026, 6.228, 15.817], [1.927, 5.62, 21.7], [5.656, 9.495, 17.574], [8.622, 10.398, 11.898], [5.659, 3.982, 15.565], [9.844, 0.82, 14.058], [2.232, 8.215, 11.962], [8.099, 1.034, 14.358], [1.397, 9.306, 10.57], [8.15, 5.255, 18.431], [0.227, 10.572, 12.388], [4.779, 9.006, 15.076], [7.635, 4.944, 12.366], [7.613, 2.315, 12.948], [1.01, 4.822, 15.661], [1.994, 0.342, 17.848], [7.794, 7.707, 14.434], [3.455, 8.552, 17.432], [2.412, 5.138, 14.237], [8.631, 1.831, 11.383], [7.282, 0.38, 17.882]]}, "run_times": ["melt and quench of 2 cells with the learned potential PET-MAD, 64 runs (163 atoms): 2,509 to 5,820 s each on 4 vCPUs (AMD EPYC, Intel Xeon).", "r²SCAN relaxation, 128 runs (163 atoms): 96 to 949 s each on 16 vCPUs (AMD EPYC, Intel Xeon).", "HSE06 single point, 4 runs (163 atoms): 372 to 1,101 s each on 16 vCPUs (AMD EPYC, Intel Xeon)."]}